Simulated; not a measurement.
{"series": "Guests making the same hops into vacancies of amorphous Ru₄₆W₂₈N₂₆, in which only the guest changes", "guest": "Re", "host": "amorphous Ru₄₆W₂₈N₂₆", "what": "One Re atom on a site of Ru or W, hopping into a vacancy of that site's element beside it. A real glass needn't diffuse by vacancies, which can close up, above all when it's warm.", "method": "Plane-wave PAW DFT in our DFT code, in neutral cells at the host's own lattice, with a Gaussian smearing of 0.1 eV and no vibrational terms. r²SCAN relaxed the atoms to about 0.025 eV/Å, and ran climbing-image elastic bands to 0.06, at the one k-point (¼, ¼, ¼) and without the program's default test that a top has only one unstable direction. Its energies are single points with a search for lower electronic states, on a shifted 2×2×2 mesh, with a smooth cutoff centred on 510 eV, and are extrapolated to no smearing. PBEsol and RPBE have the same structures, scaled to the host's volume in that functional, with no relaxation or search of their own, so a very low barrier can come out negative. They start from r²SCAN's state, or for a foreign guest from V to Ni afresh, with a moment on it.", "search": "The learned potential PET-MAD-S 1.6 tried 24 random vacancies, each with up to three of its nearest like atoms. 22 stayed open at both ends of a hop with a barrier, and each took its easiest such hop. r²SCAN ran 12 of them for the host's own atom, and these are among those that it confirmed. So they aren't a fair sample of all its sites, and probably favour that atom over a guest. A guest starts from that atom's band. The potential also relaxed three bowed paths for it, and r²SCAN ran the lowest that went another way, if that was about as low. Other neighbours' hops, and the vacancy's way back round the guest, weren't tried.", "definitions": "The substitution energy is that of exchanging a host atom for the guest, with both elements as reservoirs. It and the binding count from any lower state to which the host relaxed once its atom was put back (host_settled_by_eV). A vacancy's formation energy is against its own element too. The binding is positive where the guest makes the vacancy cheaper to form. The barrier is the path's top over its start. The activation over the host's own atom is the guest's barrier, less that atom's on the same hop and less the binding. An element's reference is its crystal, relaxed in each functional: hexagonal close-packed Re; hexagonal close-packed Ru; body-centred cubic W. A rate is (kT/h) exp(−barrier/kT), with that prefactor assumed, for a guest that is already at the start. It ignores the hop back, and so is no rate of diffusion. Neighbours lie within 0.45 Å of the sum of the two covalent radii. Charges and volumes are Bader's, and are null where the program warned of unstable basins at or beside the guest, and for Be, whose charges proved erratic. Moments are Hirshfeld's, and in a host that is otherwise no magnet a small one on the cell alone may be an artefact. atoms_near lists those within 3.6 Å of the guest, by their x, y and z from it in Å. band is at the one k-point, and gives each image's distance of the guest from its start in Å, and its energy in eV. Of the other bands, an unfinished one was usually stopped as too high, so its top is no saddle, and one to no well ends under 0.05 eV below its top. band's_warnings are the program's own codes. estimated_change_at_a_relaxed_volume_eV comes from the pressures and the bulk modulus, and isn't included in any value.", "lab_check": "This sort of host hasn't been checked. In metallic glasses, changes between guests in the main method's mean activation over the host's own atom missed those in measured activation energies of diffusion by 105% of their size.", "known_errors": "Sites differ, and one guest's barriers in one host scatter by a median 60% of their mean. A missed path leaves a barrier too high. Twice as many bowed paths from another seed moved 48 barriers by a mean of 0.000 eV (0.0% of their mean size). Going from the one k-point to the mesh moved 1309 barriers of voids and vacancies by a mean of 0.05 eV (5% of their mean size), and a 3×3×3 mesh then moved 16 voids' barriers by a mean of 0.02 eV (1% of their mean size). VASP's r²SCAN, on the same structures, differed from 23 barriers by a mean of 0.005 eV (0.5% of their mean size). The test of a top's order left 13 voids' barriers unchanged, 12 of them in metallic glasses. Three more, in trial cells of nitrides, gave no comparison, as the repeat found a lower start. No larger cell was tried.", "the_host": {"cells": "3 periodic cells with no surface, chosen from four or five for a low energy and no strong Bragg peak, though so small a cell can be partly ordered or demixed. Learned potentials quenched them from the melt (NEP89, under 1 GPa, at about 9 and 30 K/ps; PET-MAD-S 1.6 at about 200 K/ps), with springs to keep hot anions from pairing. The learned PET-MAD-S 1.6 annealed each briefly and kept whichever of 400 or more local disturbances, swaps of unlike atoms among them, lowered it, and r²SCAN relaxed it to about zero stress. Such a glass can still settle further, and a deposited film can be more porous, less pure or crystalline.", "atoms_in_a_cell": {"N": 28, "Ru": 50, "W": 30}, "in_r²SCAN_without_spin": {"density_g_cm3": 13.04, "one_cell's_rough_bulk_modulus_GPa": 260, "states_at_the_Fermi_level_per_eV_and_atom": 0.58, "mean_Bader_charges_e": {"N": -1.32, "Ru": -0.07, "W": 1.34}}}, "over_the_hops": {"on_Ru_sites": {"substitution_energy_eV": {"count": 2, "mean": {"r²SCAN": -0.2, "PBEsol": -0.24, "RPBE": -0.19}, "r²SCAN's_range": [-0.36, -0.05], "r²SCAN's_standard_error": 0.15, "methods'_agreement_beyond_0.05_eV": {"on_each_member's_sign": {"agree": 1, "disagree": 0, "too_close_to_tell": 1}, "on_each_pair's_order": {"agree": 1, "disagree": 0}}}, "binding_to_the_vacancy_eV": {"count": 2, "mean": {"r²SCAN": -0.02, "PBEsol": -0.04, "RPBE": -0.04}, "r²SCAN's_range": [-0.08, 0.04], "r²SCAN's_standard_error": 0.06, "methods'_agreement_beyond_0.05_eV": {"on_each_member's_sign": {"agree": 1, "disagree": 0, "too_close_to_tell": 1}, "on_each_pair's_order": {"agree": 0, "disagree": 0, "too_close_to_tell": 1}}}, "barrier_eV": {"count": 2, "mean": {"r²SCAN": 1.29, "PBEsol": 1.28, "RPBE": 1.18}, "r²SCAN's_range": [1.17, 1.4], "r²SCAN's_standard_error": 0.12, "methods'_agreement_beyond_0.05_eV": {"on_each_member's_sign": {"agree": 2, "disagree": 0}, "on_each_pair's_order": {"agree": 0, "disagree": 0, "too_close_to_tell": 1}}}, "activation_over_the_host's_own_atom_eV": {"count": 2, "mean": {"r²SCAN": 0.42, "PBEsol": 0.44, "RPBE": 0.36}, "r²SCAN's_range": [0.08, 0.76], "r²SCAN's_standard_error": 0.34, "methods'_agreement_beyond_0.05_eV": {"on_each_member's_sign": {"agree": 1, "disagree": 0, "too_close_to_tell": 1}, "on_each_pair's_order": {"agree": 1, "disagree": 0}}}}, "on_W_sites": {"substitution_energy_eV": {"count": 2, "mean": {"r²SCAN": 0.67, "PBEsol": 0.68, "RPBE": 0.65}, "r²SCAN's_range": [0.5, 0.84], "r²SCAN's_standard_error": 0.17, "methods'_agreement_beyond_0.05_eV": {"on_each_member's_sign": {"agree": 2, "disagree": 0}, "on_each_pair's_order": {"agree": 1, "disagree": 0}}}, "binding_to_the_vacancy_eV": {"count": 2, "mean": {"r²SCAN": 0.21, "PBEsol": 0.21, "RPBE": 0.14}, "r²SCAN's_range": [0.09, 0.34], "r²SCAN's_standard_error": 0.13, "methods'_agreement_beyond_0.05_eV": {"on_each_member's_sign": {"agree": 1, "disagree": 0, "too_close_to_tell": 1}, "on_each_pair's_order": {"agree": 1, "disagree": 0}}}, "barrier_eV": {"count": 2, "mean": {"r²SCAN": 1.41, "PBEsol": 1.43, "RPBE": 1.4}, "r²SCAN's_range": [1.37, 1.44], "r²SCAN's_standard_error": 0.03, "methods'_agreement_beyond_0.05_eV": {"on_each_member's_sign": {"agree": 2, "disagree": 0}, "on_each_pair's_order": {"agree": 0, "disagree": 1}}}, "activation_over_the_host's_own_atom_eV": {"count": 2, "mean": {"r²SCAN": -0.11, "PBEsol": -0.07, "RPBE": -0.05}, "r²SCAN's_range": [-0.13, -0.09], "r²SCAN's_standard_error": 0.02, "methods'_agreement_beyond_0.05_eV": {"on_each_member's_sign": {"agree": 1, "disagree": 0, "too_close_to_tell": 1}, "on_each_pair's_order": {"agree": 0, "disagree": 0, "too_close_to_tell": 1}}}}}, "hops": [{"hop": 1, "cell": 1, "between_sites_of": "W", "barrier_eV": {"r²SCAN": 1.37, "PBEsol": 1.25, "RPBE": 1.51}, "end_over_start_eV": {"r²SCAN": 1.13, "PBEsol": 0.96, "RPBE": 1.36}, "substitution_energy_eV": {"r²SCAN": 0.5, "PBEsol": 0.5, "RPBE": 0.5}, "binding_to_the_vacancy_eV": {"r²SCAN": 0.34, "PBEsol": 0.29, "RPBE": 0.31}, "activation_over_the_host's_own_atom_eV": {"r²SCAN": -0.13, "PBEsol": -0.06, "RPBE": -0.03}, "barrier_of_the_host's_own_atom_eV": {"r²SCAN": 1.16, "PBEsol": 1.02, "RPBE": 1.23}, "vacancy's_formation_energy_with_no_guest_eV": {"PBEsol": 1.94, "RPBE": 1.07}, "log10_of_the_hop's_rate_per_s": {"100 °C": {"r²SCAN": -5.6, "PBEsol": -4.0, "RPBE": -7.5, "spread": 3.5}, "400 °C": {"r²SCAN": 2.9, "PBEsol": 3.8, "RPBE": 1.8, "spread": 2.0}}, "in_r²SCAN": {"with_no_vacancy": {"distance_from_the_site_Å": 0.0, "neighbours": {"N": {"count": 2, "shortest_Å": 1.99, "mean_Å": 2.0}, "Ru": {"count": 7, "shortest_Å": 2.63, "mean_Å": 2.79}, "W": {"count": 3, "shortest_Å": 2.76, "mean_Å": 3.01}}, "charge_e": 0.76, "volume_Å³": 14.8, "moment_μB": 0.0}, "at_the_start": {"neighbours": {"N": {"count": 2, "shortest_Å": 1.84, "mean_Å": 1.94}, "Ru": {"count": 6, "shortest_Å": 2.62, "mean_Å": 2.86}, "W": {"count": 3, "shortest_Å": 2.64, "mean_Å": 2.91}}, "charge_e": 0.71, "volume_Å³": 15.7, "moment_μB": 0.0}, "at_the_top": {"neighbours": {"N": {"count": 3, "shortest_Å": 1.81, "mean_Å": 1.92}, "Ru": {"count": 2, "shortest_Å": 2.79, "mean_Å": 2.8}, "W": {"count": 4, "shortest_Å": 2.58, "mean_Å": 3.13}}, "charge_e": 1.4, "volume_Å³": 15.0, "moment_μB": 0.0, "atoms_near": "N 0.56 -0.76 1.55; N 0.89 1.38 -1.04; N -0.22 -1.84 -0.81; W -2.17 -1.08 -0.89; N -1.14 0.23 -2.42; N -0.39 1.73 2.04; Ru -0.23 -2.55 1.12; Ru -2.27 1.63 -0.30; W 0.00 3.02 0.66; N 1.96 -0.59 -2.50; W 0.62 0.80 -3.20; W 2.52 2.32 -0.77"}, "moving_most_across_the_top": "the guest", "at_the_end": {"neighbours": {"N": {"count": 4, "shortest_Å": 1.8, "mean_Å": 2.03}, "Ru": {"count": 2, "shortest_Å": 2.83, "mean_Å": 2.83}, "W": {"count": 5, "shortest_Å": 2.63, "mean_Å": 3.22}}, "charge_e": 1.45, "volume_Å³": 14.6, "moment_μB": 0.0}, "jump_Å": 2.19, "neighbours_left_behind": 6, "other_atoms_that_moved_over_1_Å": [], "band": [[0.0, 0.0], [0.1, 0.24], [0.6, 1.31], [1.1, 1.11], [1.4, 0.96], [1.5, 0.92], [1.9, 1.39], [2.1, 1.24], [2.2, 1.12], [2.2, 1.1]], "moved_with_spin": false, "rise_in_the_cell's_pressure_from_start_to_top_GPa": -0.83, "estimated_change_at_a_relaxed_volume_eV": {"barrier": -0.02}}}, {"hop": 2, "cell": 1, "between_sites_of": "W", "barrier_eV": {"r²SCAN": 1.44, "PBEsol": 1.6, "RPBE": 1.29}, "end_over_start_eV": {"r²SCAN": -0.46, "PBEsol": -0.35, "RPBE": -0.36}, "substitution_energy_eV": {"r²SCAN": 0.84, "PBEsol": 0.86, "RPBE": 0.81}, "binding_to_the_vacancy_eV": {"r²SCAN": 0.09, "PBEsol": 0.13, "RPBE": -0.04}, "activation_over_the_host's_own_atom_eV": {"r²SCAN": -0.09, "PBEsol": -0.09, "RPBE": -0.06}, "barrier_of_the_host's_own_atom_eV": {"r²SCAN": 1.44, "RPBE": 1.39}, "log10_of_the_hop's_rate_per_s": {"100 °C": {"r²SCAN": -6.6, "PBEsol": -8.7, "RPBE": -4.5, "spread": 4.2}, "400 °C": {"r²SCAN": 2.4, "PBEsol": 1.2, "RPBE": 3.5, "spread": 2.3}}, "in_r²SCAN": {"with_no_vacancy": {"distance_from_the_site_Å": 0.2, "neighbours": {"N": {"count": 3, "shortest_Å": 2.01, "mean_Å": 2.24}, "Ru": {"count": 8, "shortest_Å": 2.63, "mean_Å": 2.86}, "W": {"count": 4, "shortest_Å": 2.9, "mean_Å": 3.03}}, "charge_e": 0.82, "volume_Å³": 14.0, "moment_μB": 0.0}, "at_the_start": {"neighbours": {"N": {"count": 3, "shortest_Å": 1.96, "mean_Å": 1.99}, "Ru": {"count": 7, "shortest_Å": 2.63, "mean_Å": 2.93}, "W": {"count": 3, "shortest_Å": 2.72, "mean_Å": 3.03}}, "charge_e": 1.12, "volume_Å³": 13.9, "moment_μB": 0.0}, "at_the_top": {"neighbours": {"N": {"count": 3, "shortest_Å": 1.83, "mean_Å": 1.88}, "Ru": {"count": 6, "shortest_Å": 2.78, "mean_Å": 3.08}, "W": {"count": 3, "shortest_Å": 3.15, "mean_Å": 3.21}}, "charge_e": 1.42, "volume_Å³": 15.6, "moment_μB": 0.0}, "moving_most_across_the_top": "the guest", "at_the_end": {"neighbours": {"N": {"count": 4, "shortest_Å": 1.91, "mean_Å": 2.03}, "Ru": {"count": 4, "shortest_Å": 2.56, "mean_Å": 2.76}, "W": {"count": 3, "shortest_Å": 2.95, "mean_Å": 3.1}}, "charge_e": 1.45, "volume_Å³": 12.4, "moment_μB": 0.0}, "jump_Å": 2.48, "neighbours_left_behind": 10, "other_atoms_that_moved_over_1_Å": [], "band": [[0.0, 0.0], [0.1, 0.09], [0.3, 0.79], [0.8, 1.48], [1.3, 1.12], [1.7, 0.47], [1.9, -0.12], [1.9, -0.14], [2.1, -0.13], [2.5, -0.61], [2.5, -0.63]], "moved_with_spin": false, "rise_in_the_cell's_pressure_from_start_to_top_GPa": 1.24, "estimated_change_at_a_relaxed_volume_eV": {"barrier": 0.03}}}, {"hop": 3, "cell": 2, "between_sites_of": "Ru", "barrier_eV": {"r²SCAN": 1.17, "PBEsol": 1.19, "RPBE": 1.2}, "end_over_start_eV": {"r²SCAN": 0.94, "PBEsol": 0.87, "RPBE": 1.09}, "substitution_energy_eV": {"r²SCAN": -0.05, "PBEsol": -0.07, "RPBE": -0.04}, "binding_to_the_vacancy_eV": {"r²SCAN": -0.08, "PBEsol": -0.06, "RPBE": -0.07}, "activation_over_the_host's_own_atom_eV": {"r²SCAN": 0.08, "PBEsol": 0.13, "RPBE": 0.02}, "barrier_of_the_host's_own_atom_eV": {"r²SCAN": 1.18, "PBEsol": 1.12, "RPBE": 1.26}, "vacancy's_formation_energy_with_no_guest_eV": {"r²SCAN": 0.17, "PBEsol": 0.48, "RPBE": 0.08}, "log10_of_the_hop's_rate_per_s": {"100 °C": {"r²SCAN": -3.0, "PBEsol": -3.2, "RPBE": -3.3, "spread": 0.3}, "400 °C": {"r²SCAN": 4.4, "PBEsol": 4.2, "RPBE": 4.1, "spread": 0.3}}, "in_r²SCAN": {"with_no_vacancy": {"distance_from_the_site_Å": 0.0, "neighbours": {"N": {"count": 1, "shortest_Å": 2.0, "mean_Å": 2.0}, "Ru": {"count": 8, "shortest_Å": 2.57, "mean_Å": 2.8}, "W": {"count": 3, "shortest_Å": 2.68, "mean_Å": 2.76}}, "charge_e": 0.32, "volume_Å³": 14.8, "moment_μB": 0.0}, "at_the_start": {"neighbours": {"N": {"count": 1, "shortest_Å": 1.97, "mean_Å": 1.97}, "Ru": {"count": 7, "shortest_Å": 2.54, "mean_Å": 2.83}, "W": {"count": 4, "shortest_Å": 2.7, "mean_Å": 2.97}}, "charge_e": 0.35, "volume_Å³": 16.4, "moment_μB": 0.0}, "at_the_top": {"neighbours": {"N": {"count": 2, "shortest_Å": 1.93, "mean_Å": 2.22}, "Ru": {"count": 5, "shortest_Å": 2.48, "mean_Å": 2.73}, "W": {"count": 4, "shortest_Å": 2.95, "mean_Å": 3.15}}, "charge_e": 0.62, "volume_Å³": 16.9, "moment_μB": 0.0}, "moving_most_across_the_top": "the guest", "at_the_end": {"neighbours": {"N": {"count": 2, "shortest_Å": 2.01, "mean_Å": 2.09}, "Ru": {"count": 6, "shortest_Å": 2.73, "mean_Å": 2.87}, "W": {"count": 4, "shortest_Å": 2.7, "mean_Å": 3.0}}, "charge_e": 0.61, "volume_Å³": 16.0, "moment_μB": 0.0}, "jump_Å": 2.03, "neighbours_left_behind": 6, "other_atoms_that_moved_over_1_Å": [], "band": [[0.0, 0.0], [0.0, 0.0], [0.5, 0.4], [1.1, 0.98], [1.6, 1.12], [2.0, 0.84], [2.0, 0.85]], "band's_warnings": ["neb_end_point"], "moved_with_spin": false, "rise_in_the_cell's_pressure_from_start_to_top_GPa": 0.02, "estimated_change_at_a_relaxed_volume_eV": {"barrier": 0.0}}}, {"hop": 4, "cell": 3, "between_sites_of": "Ru", "barrier_eV": {"r²SCAN": 1.4, "PBEsol": 1.38, "RPBE": 1.16}, "end_over_start_eV": {"r²SCAN": 0.09, "PBEsol": 0.06, "RPBE": -0.13}, "substitution_energy_eV": {"r²SCAN": -0.36, "PBEsol": -0.4, "RPBE": -0.33}, "binding_to_the_vacancy_eV": {"r²SCAN": 0.04, "PBEsol": -0.02, "RPBE": 0.0}, "activation_over_the_host's_own_atom_eV": {"r²SCAN": 0.76, "PBEsol": 0.76, "RPBE": 0.7}, "barrier_of_the_host's_own_atom_eV": {"r²SCAN": 0.61, "PBEsol": 0.64, "RPBE": 0.46}, "log10_of_the_hop's_rate_per_s": {"100 °C": {"r²SCAN": -6.1, "PBEsol": -5.7, "RPBE": -2.7, "spread": 3.4}, "400 °C": {"r²SCAN": 2.6, "PBEsol": 2.8, "RPBE": 4.5, "spread": 1.9}}, "in_r²SCAN": {"with_no_vacancy": {"distance_from_the_site_Å": 0.1, "neighbours": {"N": {"count": 2, "shortest_Å": 2.01, "mean_Å": 2.15}, "Ru": {"count": 5, "shortest_Å": 2.54, "mean_Å": 2.63}, "W": {"count": 5, "shortest_Å": 2.81, "mean_Å": 3.01}}, "charge_e": 0.56, "volume_Å³": 14.4, "moment_μB": 0.0}, "at_the_start": {"neighbours": {"N": {"count": 2, "shortest_Å": 2.0, "mean_Å": 2.07}, "Ru": {"count": 4, "shortest_Å": 2.49, "mean_Å": 2.66}, "W": {"count": 5, "shortest_Å": 2.73, "mean_Å": 3.03}}, "charge_e": 0.62, "volume_Å³": 15.6, "moment_μB": 0.0}, "at_the_top": {"neighbours": {"N": {"count": 1, "shortest_Å": 2.15, "mean_Å": 2.15}, "Ru": {"count": 5, "shortest_Å": 2.48, "mean_Å": 2.85}, "W": {"count": 4, "shortest_Å": 2.6, "mean_Å": 2.79}}, "charge_e": 0.28, "volume_Å³": 17.0, "moment_μB": 0.0}, "moving_most_across_the_top": "the guest", "at_the_end": {"neighbours": {"Ru": {"count": 6, "shortest_Å": 2.55, "mean_Å": 2.67}, "W": {"count": 5, "shortest_Å": 2.76, "mean_Å": 2.88}}, "charge_e": 0.0, "volume_Å³": 17.0, "moment_μB": 0.0}, "jump_Å": 2.38, "neighbours_left_behind": 7, "other_atoms_that_moved_over_1_Å": [], "band": [[0.0, 0.0], [0.1, 0.65], [0.7, 1.34], [1.3, 0.84], [1.8, 0.61], [2.2, 0.47], [2.4, 0.09]], "moved_with_spin": false, "rise_in_the_cell's_pressure_from_start_to_top_GPa": 0.37, "estimated_change_at_a_relaxed_volume_eV": {"barrier": 0.01}}}], "run_times": ["r²SCAN relaxations and elastic bands in our DFT code, for a hop into a vacancy, 3 runs (107 atoms): 35 to 79 s each on one H200.", "searches for lower electronic states, and single points in r²SCAN, PBEsol and RPBE, in our DFT code, 6 runs (107 to 108 atoms): 39 to 167 s each on one H200.", "a search for paths on the learned potential PET-MAD-S 1.6, 4 runs (107 atoms): 453 to 716 s each on 4 vCPUs (AMD EPYC).", "r²SCAN relaxations and elastic bands in our DFT code, for a hop into a vacancy, 5 runs (107 atoms): 37 to 50 s each on one H100.", "searches for lower electronic states, and single points in r²SCAN, PBEsol and RPBE, in our DFT code, 9 runs (107 to 108 atoms): 42 to 128 s each on one H100.", "r²SCAN relaxations in our DFT code, of a guest on the host's site, 4 runs (108 atoms): 176 to 221 s each on 8 vCPUs (AMD EPYC 9755).", "r²SCAN relaxation of an element's crystal in our DFT code, 3 runs (1 to 2 atoms): 9 to 13 s each on 8 vCPUs (AMD EPYC).", "PBEsol relaxation of an element's crystal in our DFT code, 3 runs (1 to 2 atoms): 7 to 9 s each on 8 vCPUs (AMD EPYC).", "RPBE relaxation of an element's crystal in our DFT code, 3 runs (1 to 2 atoms): 8 to 10 s each on 8 vCPUs (AMD EPYC)."]}